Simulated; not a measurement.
{"film": "amorphous InGaZnO₄ of low density (4.75 g/cm³)", "defect": "one added H", "series": "Added H atoms in amorphous InGaZnO₄ of low density (4.75 g/cm³), from site to site", "method": "Plane-wave PAW DFT in our DFT code, at the one k-point (¼, ¼, ¼) and at the film's own fixed lattice. r²SCAN found the structures, with the middle of a smooth cutoff at 330 eV in the searches and then at 540 eV. HSE06, DD-PBE0 and HISS are single points at those structures, at 510 eV. DD-PBE0 has 1/ε∞ = 0.337 of exact exchange, by the film's calculated ε∞, and HISS is a double range-separated hybrid. An even number of electrons was relaxed without spin, and then tested for a lower magnetic state in r²SCAN, but in the hybrids only at saddles with a narrow gap. \"HSE06, relaxed\" is no single point, but has each structure converged again in HSE06. At each charge DFT relaxed starting structures about the site, and for a full shell that stayed there a learned potential proposed more. The lowest form at the site was taken, which needn't be the lowest in the cell. Where hops were searched, it then settled, step by step, into any lower minimum that it reaches with its electrons kept, either over less than 0.2 eV or, if that minimum is no hop away, by a way no higher than its lowest hop. Values are for the settled form unless they say otherwise. H was searched throughout one sphere, of radius 3.5 Å about an O, so its forms lie at different places. At +1 it's a hydroxyl. At −1 it was searched as H⁻ on metal, and separately as a hydroxyl beside two electrons that metals trap within 4.2 Å of the H, and a level takes the lower of those in each method unless it says otherwise. That second search mostly began by drawing two metals together as the O between them made way. It had no learned potential, hops or settling, so how fast its form arises is unknown, and charge 0 wasn't started from it. A hop moves an O or H by over 1.5 Å to another site, or changes what an H is bonded to. It keeps any trapped electrons at every minimum and saddle on its way, and in r²SCAN has a barrier back of at least 0.15 eV. Its barrier is r²SCAN's highest saddle over the start, with no zero-point energy or correction for images. Where it has several, those within 0.1 eV of that one were tested too, and some lower ones, as where its prefactor is large. Its rate adds the waiting time over any of them that lengthens the wait by a quarter or more in some method. An untested one may still be the slowest. A rate is along that one way, and counts no time in any minimum but the start. A hop's end may fall further. A single hop may be undone, so these aren't the activation energies of diffusion. Climbing-image nudged elastic bands (NEBs) ran towards the likeliest neighbouring minima. A saddle was sought at each hump, and any that converged was relaxed down both sides, until saddles, or NEBs with no hump, joined the two ends, or a few rounds had run. The lowest hops found are given, with each sort of end in turn. Rates are from harmonic transition-state theory with quantum modes and no thermal expansion, times Skodje and Truhlar's tunnelling factor for a parabolic barrier. A prefactor is one saddle's rate divided by exp(−barrier/kT), so it includes the zero-point energy, which the barrier leaves out. Every method's rate has r²SCAN's prefactor, in which any other mode within 15 cm⁻¹ of zero counts as 15. The modes are the whole cell's, at the lower cutoff. Structures and charges are r²SCAN's. In, Ga and Zn count as bonded to O within 2.65, 2.35 and 2.5 Å, and to H within 2.45, 2.2 and 2.25. A bond to O is broken or made if it passes that by 0.15 Å on both sides. Coordinates are in Å from the O, the vacant site, the H or the middle of two H.", "film's_making": "The film is modelled by 8 cubic, periodic and stoichiometric cells of 168 atoms, with no surface and no hydrogen of their own. A learned potential cooled each from a melt, at 10 K/ps from 1,900 to 700 K, in a swollen box that it then released, which left it less dense, with wider voids. r²SCAN relaxed the cells to zero pressure, though a cube keeps a shear stress of about 1 GPa, and aged them: it put a vacancy (neutral, and +2) or a proton at each O, or a hydride beside each metal atom, relaxed, undid that and relaxed again, and kept any form that was over 0.04 eV lower with no O–O or metal–metal bond. A wider search can still find lower ones. A sputtered or ALD film isn't made so, and its structure may differ.", "known_errors": "At 34 sites r²SCAN's search was repeated with twice the effort and another seed. Of their 50 lowest barriers, 37 stayed within 0.05 eV. The rest moved by a median of 24%, and three several-fold, mostly as the defect began in another form. At the full cutoff and with opposite finite differences, 12 hops' r²SCAN prefactors moved by 0.08 of a decade (root mean square; 20%), but the harmonic approximation itself wasn't tested. Converged again in cells eight times as large, in r²SCAN at the lower cutoff, 61 barriers moved by 0.10 eV (root mean square; 12% of their mean), and most where the defect rearranges the film widely. Nine more had saddles whose filled level lay over r²SCAN's conduction edge or within 0.3 eV of it, and at least four of those ionised. Even with their electrons kept at the defect, the nine fell by 25% on average (17% in HSE06 at those structures), and two by over 75%. At the same structures, 31 r²SCAN barriers differed in VASP by 0.05 eV (root mean square; 6%). Against the RPA at the same structures, 36 barriers of defects with H were on average 12% lower in r²SCAN, and 7 to 8% in HSE06 and DD-PBE0, while HISS's scattered by 12%. For 24 of bare vacancies, the root mean square difference was 5% in HSE06 and DD-PBE0, 10% in r²SCAN and 14% in HISS. ", "lab_check": "We found no measurement of single hops in a film, or of H⁻'s, so only H⁺'s long-range diffusion was tested. For H⁺ in crystalline In₂O₃, HSE06's diffusivity at 450 °C was 6 times the measured one, within our bar of 30 times, but its activation energy was 44% (0.21 eV) too high, which misses our bar of 25%. In amorphous InGaZnO₄, HSE06's diffusivity (a geometric mean of eight cells) was off from four measured ones by a factor of 12 (from the logarithms' root mean square), within the bar of 30, being about 12 times too low at 100 °C and 19 times too high at 400. Its activation energy was 54% (0.44 eV) over the slope through those four, which misses the bar of 25%, and the other methods' were 46 to 68% over. The search was widened after the first comparison, in which HSE06 had a factor of 14 and 61%. The four are from one study, by way of a later paper's figure, of films rich in H whose ratio we took to be 1:1:1, and don't lie on one line: deuterium's slope up to 200 °C is 0.89 eV, and H's from 300 °C is 1.29. In crystalline ZnO, where we set no bar as measured slopes disagree, HSE06's diffusivity at 300 °C was about 85 times two measured ones, which traps may lower. Models of films' anneals and transistors' drift that were built on like calculations have missed their tests against measurements.", "cell": {"atoms": "In24 Ga24 Zn24 O96", "side_Å": 13.65, "film's_density_g/cm³": 4.75}, "site": "cell 3, site 92, an O that was chosen at random, apart from its cell's others", "charges": [{"charge": "+1", "start": {"hydrogen_is": "a hydroxyl", "hydrogen": [{"nearest_O_Å": 0.97, "next_O_Å": 2.62, "between_those_O_Å": 2.99, "nearest_O's_metals": "In at 2.18 Å (5 O), In at 2.20 Å (6 O)", "Bader_charge_e": 0.58}]}, "search": "15 relaxations at neighbouring places, 33 NEBs and 41 saddles", "hops": [{"hop": "the proton moves to another O", "saddles_on_the_way": 3, "H_moves_Å": [3.95], "film's_change": {"furthest_move": "O by 1.08 Å", "move_over_0.5_Å": "3 O", "bonds_broken": "2 In–O", "bonds_made": "1 In–O and 1 Zn–O"}, "saddle": {"its_unstable_mode_moves_most": "H", "hydrogen": [{"nearest_O_Å": 1.154, "next_O_Å": 1.36, "between_those_O_Å": 2.43, "nearest_O's_metals": "Ga at 1.88 Å (4 O), In at 2.12 Å (4 O), In at 2.45 Å (5 O)", "Bader_charge_e": 0.62}], "atoms_within_3.5_Å_of_the_moving_H_xyz": "H 0.00 0.00 0.00; O -0.83 -0.79 0.18; O 0.43 1.29 -0.04; In -1.67 1.43 -0.40; O 1.00 -0.52 2.38; In -0.67 -1.66 2.10; In 1.03 1.56 2.07; O 0.87 -0.22 -2.70; Ga -2.14 -1.69 -0.82; O -2.02 0.74 -2.38; In 1.58 1.63 -2.37", "imaginary_wavenumber_cm⁻¹": 912}, "end": {"hydrogen_is": "a hydroxyl", "hydrogen": [{"nearest_O_Å": 0.976, "next_O_Å": 2.48, "between_those_O_Å": 3.31, "nearest_O's_metals": "Ga at 1.94 Å (4 O), In at 2.20 Å (4 O), In at 2.46 Å (5 O)", "Bader_charge_e": 0.62}]}, "end_over_the_start_eV": {"r²SCAN": 0.4, "HSE06": 0.5, "DD-PBE0": 0.54, "HISS": 0.58, "HSE06, relaxed": 0.48}, "barrier_eV": {"r²SCAN": 0.81, "HSE06": 0.96, "DD-PBE0": 0.98, "HISS": 1.03, "HSE06, relaxed": 0.91}, "barrier's_range_across_methods": {"eV": 0.22, "percent_of_their_mean": 24}, "zero-point_change_eV": -0.12, "other_saddles_that_slow_it": [{"over_r²SCAN's_highest_eV": {"r²SCAN": -0.14, "HSE06": -0.32, "DD-PBE0": -0.4, "HISS": -0.47}, "imaginary_wavenumber_cm⁻¹": 511, "zero-point_change_eV": 0.0, "prefactor_THz": {"100 °C": 12.0, "250 °C": 12.0, "400 °C": 12.0}}], "rates": {"100 °C": {"prefactor_THz": 360.0, "log10_of_the_rate_per_second": {"r²SCAN": 3.5, "HSE06": 1.6, "DD-PBE0": 1.3, "HISS": 0.6, "HSE06, relaxed": 2.2}, "range_in_decades": 2.9, "H's_rate_over_D's": 3.9}, "250 °C": {"prefactor_THz": 98.0, "log10_of_the_rate_per_second": {"r²SCAN": 6.1, "HSE06": 4.8, "DD-PBE0": 4.5, "HISS": 4.0, "HSE06, relaxed": 5.2}, "range_in_decades": 2.0, "H's_rate_over_D's": 2.6}, "400 °C": {"prefactor_THz": 51.0, "log10_of_the_rate_per_second": {"r²SCAN": 7.5, "HSE06": 6.5, "DD-PBE0": 6.3, "HISS": 6.0, "HSE06, relaxed": 6.9}, "range_in_decades": 1.5, "H's_rate_over_D's": 2.2}}, "notes": ["Its rates, and H's over D's (in r²SCAN), count the other saddle given too, while the barrier and the prefactor beside them are those of r²SCAN's highest alone. A height over it is from single points at both saddles, as the search left them, with spin tested only at a narrow gap. Relaxed HSE06 takes HSE06's."]}, {"hop": "the proton moves to another O", "saddles_on_the_way": 2, "H_moves_Å": [2.95], "film's_change": {"furthest_move": "O by 1.02 Å", "move_over_0.5_Å": "5 O", "bonds_broken": "3 In–O", "bonds_made": "1 In–O and 1 Zn–O"}, "saddle": {"its_unstable_mode_moves_most": "H", "hydrogen": [{"nearest_O_Å": 1.195, "next_O_Å": 1.31, "between_those_O_Å": 2.44, "nearest_O's_metals": "Zn at 1.95 Å (4 O), In at 2.07 Å (4 O), In at 2.53 Å (6 O)", "Bader_charge_e": 0.61}], "atoms_within_3.5_Å_of_the_moving_H_xyz": "H 0.00 0.00 0.00; O -0.89 0.36 -0.71; O 0.81 -0.89 0.53; In -0.98 -2.00 0.18; Zn -0.67 -0.43 -2.49; O -2.17 -1.02 1.60; Zn 1.48 1.91 -1.87; In -2.90 0.81 -0.55; O 1.16 0.17 -2.90; O 2.33 2.11 -0.05; O -1.32 -2.21 -1.90; In 1.61 -1.26 2.52; In 2.38 -1.28 -2.03", "imaginary_wavenumber_cm⁻¹": 1154}, "end": {"hydrogen_is": "a hydroxyl", "hydrogen": [{"nearest_O_Å": 0.982, "next_O_Å": 1.94, "between_those_O_Å": 2.85, "nearest_O's_metals": "Zn at 1.97 Å (4 O), In at 2.08 Å (4 O)", "Bader_charge_e": 0.62}]}, "end_over_the_start_eV": {"r²SCAN": 0.08, "HSE06": 0.11, "DD-PBE0": 0.15, "HISS": 0.17, "HSE06, relaxed": 0.11}, "barrier_eV": {"r²SCAN": 0.83, "HSE06": 0.96, "DD-PBE0": 0.99, "HISS": 1.04, "HSE06, relaxed": 0.93}, "barrier's_range_across_methods": {"eV": 0.21, "percent_of_their_mean": 22}, "zero-point_change_eV": -0.13, "rates": {"100 °C": {"prefactor_THz": 620.0, "log10_of_the_rate_per_second": {"r²SCAN": 3.6, "HSE06": 1.9, "DD-PBE0": 1.4, "HISS": 0.8, "HSE06, relaxed": 2.3}, "range_in_decades": 2.9, "H's_rate_over_D's": 6.8}, "250 °C": {"prefactor_THz": 120.0, "log10_of_the_rate_per_second": {"r²SCAN": 6.1, "HSE06": 4.9, "DD-PBE0": 4.6, "HISS": 4.1, "HSE06, relaxed": 5.2}, "range_in_decades": 2.0, "H's_rate_over_D's": 3.6}, "400 °C": {"prefactor_THz": 56.0, "log10_of_the_rate_per_second": {"r²SCAN": 7.6, "HSE06": 6.6, "DD-PBE0": 6.3, "HISS": 6.0, "HSE06, relaxed": 6.8}, "range_in_decades": 1.6, "H's_rate_over_D's": 2.7}}}, {"hop": "the proton moves to another O", "saddles_on_the_way": 3, "H_moves_Å": [4.74], "film's_change": {"furthest_move": "O by 0.96 Å", "move_over_0.5_Å": "3 O and 1 In", "bonds_broken": "2 In–O", "bonds_made": "1 In–O and 1 Zn–O"}, "saddle": {"its_unstable_mode_moves_most": "H", "hydrogen": [{"nearest_O_Å": 1.258, "next_O_Å": 1.3, "between_those_O_Å": 2.48, "nearest_O's_metals": "In at 2.08 Å (5 O), In at 2.33 Å (5 O), In at 2.34 Å (5 O)", "Bader_charge_e": 0.59}], "atoms_within_3.5_Å_of_the_moving_H_xyz": "H 0.00 0.00 0.00; O 0.20 -0.46 -1.15; O -0.14 1.01 0.81; In 0.82 1.51 -1.37; In -2.29 1.06 0.72; O -2.12 -1.00 1.31; O -2.62 0.49 -1.28; In -1.72 -0.97 -2.39; In 0.25 1.16 3.07; In 1.59 -1.25 -2.84", "imaginary_wavenumber_cm⁻¹": 1446}, "end": {"hydrogen_is": "a hydroxyl", "hydrogen": [{"nearest_O_Å": 0.961, "next_O_Å": 3.15, "between_those_O_Å": 3.1, "nearest_O's_metals": "In at 2.11 Å (6 O), In at 2.13 Å (5 O)", "Bader_charge_e": 0.6}]}, "end_over_the_start_eV": {"r²SCAN": -0.38, "HSE06": -0.41, "DD-PBE0": -0.4, "HISS": -0.42, "HSE06, relaxed": -0.41}, "barrier_eV": {"r²SCAN": 1.0, "HSE06": 1.06, "DD-PBE0": 1.16, "HISS": 1.22, "HSE06, relaxed": 1.06}, "barrier's_range_across_methods": {"eV": 0.22, "percent_of_their_mean": 20}, "zero-point_change_eV": -0.16, "rates": {"100 °C": {"prefactor_THz": 13000.0, "log10_of_the_rate_per_second": {"r²SCAN": 2.6, "HSE06": 1.7, "DD-PBE0": 0.4, "HISS": -0.3, "HSE06, relaxed": 1.7}, "range_in_decades": 2.9, "H's_rate_over_D's": 13.2}, "250 °C": {"prefactor_THz": 1100.0, "log10_of_the_rate_per_second": {"r²SCAN": 5.4, "HSE06": 4.8, "DD-PBE0": 3.9, "HISS": 3.4, "HSE06, relaxed": 4.8}, "range_in_decades": 2.1, "H's_rate_over_D's": 4.2}, "400 °C": {"prefactor_THz": 440.0, "log10_of_the_rate_per_second": {"r²SCAN": 7.2, "HSE06": 6.7, "DD-PBE0": 6.0, "HISS": 5.5, "HSE06, relaxed": 6.7}, "range_in_decades": 1.6, "H's_rate_over_D's": 2.9}}}]}, {"charge": "−1", "start": {"hydrogen_is": "H on metal", "hydrogen": [{"nearest_O_Å": 2.813, "its_metals": "Zn at 1.62 Å (3 O), Zn at 1.68 Å (3 O)", "Bader_charge_e": -0.39}]}, "search": "41 relaxations at neighbouring places, 21 NEBs and 30 saddles", "ionising": "It can give electrons to the conduction band, as it becomes a hydroxyl. In r²SCAN the lowest such way found has its top 1.59 eV over the start. That is only an upper bound, and has no rate, since the band lies well over its true edge at this k-point.", "hops": [{"hop": "H moves among the metals", "saddles_on_the_way": 2, "at_the_highest": "a rearrangement on the way", "H_moves_Å": [1.68], "film's_change": {"furthest_move": "In by 1.39 Å", "move_over_0.5_Å": "3 In, 9 O and 3 Zn", "bonds_broken": "2 In–O, 1 Ga–O and 2 Zn–O", "bonds_made": "4 In–O, 1 Ga–O and 3 Zn–O"}, "saddle": {"its_unstable_mode_moves_most": "Zn", "hydrogen": [{"nearest_O_Å": 2.681, "its_metals": "Zn at 1.63 Å (3 O), Zn at 1.91 Å (4 O)", "Bader_charge_e": -0.43}], "atoms_within_3.5_Å_of_the_moving_H_xyz": "H 0.00 0.00 0.00; Zn 0.11 0.45 1.56; Zn -1.11 -1.55 0.15; O -0.96 -1.12 2.24; O 0.33 -2.87 0.24; O -1.87 -1.59 -1.64; O -0.30 2.18 2.28; O 1.50 0.00 2.86; In 2.20 -2.38 -0.70; Zn 0.83 -2.45 2.20", "imaginary_wavenumber_cm⁻¹": 49}, "end": {"hydrogen_is": "H on metal", "hydrogen": [{"nearest_O_Å": 2.902, "its_metals": "Zn at 1.57 Å (3 O)", "Bader_charge_e": -0.42}]}, "end_over_the_start_eV": {"r²SCAN": 0.18, "HSE06": 0.36, "DD-PBE0": 0.31, "HISS": 0.37}, "barrier_eV": {"r²SCAN": 0.46, "HSE06": 0.53, "DD-PBE0": 0.56, "HISS": 0.67, "HSE06, relaxed": 0.54}, "barrier's_range_across_methods": {"eV": 0.21, "percent_of_their_mean": 39}, "zero-point_change_eV": -0.06, "other_saddles_that_slow_it": [{"over_r²SCAN's_highest_eV": {"r²SCAN": -0.05, "HSE06": 0.05, "DD-PBE0": 0.01, "HISS": 0.0}, "imaginary_wavenumber_cm⁻¹": 145, "zero-point_change_eV": -0.04, "prefactor_THz": {"100 °C": 17.0, "250 °C": 14.0, "400 °C": 13.0}}], "rates": {"100 °C": {"prefactor_THz": 71.0, "log10_of_the_rate_per_second": {"r²SCAN": 7.4, "HSE06": 5.4, "DD-PBE0": 5.5, "HISS": 4.0, "HSE06, relaxed": 5.3}, "range_in_decades": 3.4, "H's_rate_over_D's": 1.2}, "250 °C": {"prefactor_THz": 52.0, "log10_of_the_rate_per_second": {"r²SCAN": 9.0, "HSE06": 7.5, "DD-PBE0": 7.6, "HISS": 6.5, "HSE06, relaxed": 7.5}, "range_in_decades": 2.4, "H's_rate_over_D's": 1.1}, "400 °C": {"prefactor_THz": 45.0, "log10_of_the_rate_per_second": {"r²SCAN": 9.8, "HSE06": 8.7, "DD-PBE0": 8.7, "HISS": 8.0, "HSE06, relaxed": 8.7}, "range_in_decades": 1.9, "H's_rate_over_D's": 1.1}}, "notes": ["At the end, relaxing in HSE06 led to another structure, with a move of 0.7 Å, so that has no value.", "Its rates, and H's over D's (in r²SCAN), count the other saddle given too, while the barrier and the prefactor beside them are those of r²SCAN's highest alone. A height over it is from single points at both saddles, as the search left them, with spin tested only at a narrow gap. Relaxed HSE06 takes HSE06's."]}, {"hop": "H moves among the metals", "saddles_on_the_way": 2, "H_moves_Å": [3.89], "film's_change": {"furthest_move": "O by 1.67 Å", "move_over_0.5_Å": "6 O, 2 In, 3 Zn and 1 Ga", "bonds_broken": "2 In–O, 1 Ga–O and 2 Zn–O", "bonds_made": "3 In–O, 2 Ga–O and 2 Zn–O"}, "saddle": {"its_unstable_mode_moves_most": "H", "hydrogen": [{"nearest_O_Å": 2.413, "its_metals": "Zn at 1.63 Å (3 O), Zn at 1.92 Å (3 O), Zn at 2.15 Å (4 O)", "Bader_charge_e": -0.45}], "atoms_within_3.5_Å_of_the_moving_H_xyz": "H 0.00 0.00 0.00; Zn 0.98 -0.48 1.21; Zn -0.44 1.76 0.64; Zn -1.63 -0.16 -1.39; O -2.11 1.17 0.00; O -0.18 -1.20 -2.15; O 1.11 1.48 1.82; O 2.46 -1.12 0.12; In 1.86 -0.89 -2.08; O -2.79 -1.41 -0.25; O 0.48 -0.98 3.04; Ga -3.11 -0.06 0.94", "imaginary_wavenumber_cm⁻¹": 78}, "end": {"hydrogen_is": "H on metal", "hydrogen": [{"nearest_O_Å": 2.481, "its_metals": "Zn at 1.67 Å (3 O), Ga at 1.92 Å (4 O)", "Bader_charge_e": -0.45}]}, "end_over_the_start_eV": {"r²SCAN": 0.46, "HSE06": 0.47, "DD-PBE0": 0.5, "HISS": 0.57, "HSE06, relaxed": 0.48}, "barrier_eV": {"r²SCAN": 0.65, "HSE06": 0.71, "DD-PBE0": 0.72, "HISS": 0.81, "HSE06, relaxed": 0.72}, "barrier's_range_across_methods": {"eV": 0.16, "percent_of_their_mean": 21}, "zero-point_change_eV": -0.03, "rates": {"100 °C": {"prefactor_THz": 6.4, "log10_of_the_rate_per_second": {"r²SCAN": 4.0, "HSE06": 3.2, "DD-PBE0": 3.1, "HISS": 1.9, "HSE06, relaxed": 3.0}, "range_in_decades": 2.1, "H's_rate_over_D's": 1.2}, "250 °C": {"prefactor_THz": 5.7, "log10_of_the_rate_per_second": {"r²SCAN": 6.5, "HSE06": 5.9, "DD-PBE0": 5.8, "HISS": 5.0, "HSE06, relaxed": 5.8}, "range_in_decades": 1.5, "H's_rate_over_D's": 1.2}, "400 °C": {"prefactor_THz": 5.4, "log10_of_the_rate_per_second": {"r²SCAN": 7.9, "HSE06": 7.4, "DD-PBE0": 7.3, "HISS": 6.7, "HSE06, relaxed": 7.3}, "range_in_decades": 1.2, "H's_rate_over_D's": 1.1}}}]}], "note_on_the_runs": "A run of rough relaxations has up to four, with the time of all and the steps of the longest.", "run_times": ["rough r²SCAN relaxations of a search, in our DFT code, 16 runs (169 atoms): 148 to 627 s each on 8 vCPUs (AMD EPYC, Intel Xeon).", "rough r²SCAN bands, with their saddles and descents, in our DFT code, 54 runs (169 atoms): 187 to 3,233 s each on 8 vCPUs (AMD EPYC, Intel Xeon).", "r²SCAN saddle search and single point, in our DFT code, 6 runs (169 atoms): 274 to 502 s each on 8 vCPUs (AMD EPYC).", "single points in HSE06, DD-PBE0, HISS, with the search for lower states, in our DFT code, 9 runs (169 atoms): 41 to 76 s each on one H200.", "HSE06 saddle search and single point, in our DFT code, 5 runs (169 atoms): 37 to 64 s each on one H200.", "r²SCAN relaxation and single point, in our DFT code, 5 runs (169 atoms): 259 to 375 s each on 8 vCPUs (AMD EPYC).", "HSE06 relaxation and single point, in our DFT code, 5 runs (169 atoms): 22 to 37 s each on one H200.", "the whole cell's rough r²SCAN force constants, by finite differences, in our DFT code, 6 runs (169 atoms): 165 to 220 s each on one H200.", "single points in HSE06, DD-PBE0, HISS, with the search for lower states, in our DFT code (169 atoms): 58 s on one H100.", "the whole cell's rough r²SCAN force constants, by finite differences, in our DFT code, 3 runs (169 atoms): 195 to 229 s each on one H100.", "single points in r²SCAN, HSE06, DD-PBE0, HISS, with the search for lower states, in our DFT code, 4 runs (169 atoms): 46 to 47 s each on one H100."]}